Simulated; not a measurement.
{"formula": "K2PdSe10", "space_group": "Pbam", "property": "the gap in a hybrid made for molecules, with unscreened exchange at long range", "method": {"name": "a long-range corrected hybrid, starting from the crystal as relaxed in r²SCAN+rVV10", "program": "dft", "settings": {"hybrid": "LC-wPBE"}, "run_in": "LC-ωPBE", "as_run": ["The DFT code calculated the crystal as relaxed in r²SCAN+rVV10, with no atom moved, in LC-ωPBE, which has no exact exchange at short range and 100% at long range, on PBE."], "in_general": "CAM-B3LYP (Yanai et al., 2004) and LC-ωPBE (Vydrov and Scuseria, 2006) lack a crystal's screening. Spin–orbit coupling and zero-point motion are left out. Allowing for those, in our tests CAM-B3LYP's gaps were 1 to 3 eV too wide in semiconductors and main-group oxides, and LC-ωPBE's 4 to 5, reaching 5 and 7 with partly filled d shells. CAM-B3LYP was within about 1 eV in alkali halides and alkaline-earth fluorides. The DFT code gives the levels and the moments. Our own scripts find the band edges, taking levels between the k-mesh's points from a like hybrid of shorter range."}, "notes": ["The DFT code calculated the crystal as relaxed in r²SCAN+rVV10, with no atom moved, in LC-ωPBE, which has no exact exchange at short range and 100% at long range, on PBE."], "values": {"band_gap_by_LC-ωPBE_in_eV": 6.29}, "structure": {"cell": {"a": 8.32, "b": 16.477, "c": 10.994}, "sites": [["K", "4g", 0.2234, 0.1222, 0], ["K", "4h", 0.2428, 0.387, 0.5], ["Pd", "4e", 0, 0, 0.2513], ["Se", "4g", 0.1443, 0.409, 0], ["Se", "4h", 0.1758, 0.1779, 0.5], ["Se", "8i", 0.0337, 0.8535, 0.2315], ["Se", "8i", 0.1539, 0.6516, 0.3318], ["Se", "8i", 0.2011, 0.3238, 0.1673], ["Se", "8i", 0.2085, 0.5167, 0.2701]], "relaxed_in": "r²SCAN+rVV10", "starting_structure": "a measured one from the Crystallography Open Database"}, "notes_on_the_results": {"notes": ["Band gap (LC-ωPBE): 6.29 eV, direct, at Γ. r²SCAN+rVV10's own gap is 1.00 eV, and direct."]}, "run_times": {"this_calculation": ["LC-ωPBE single point (52 atoms, 4 k-points): 6.5 min on 32 vCPUs (AMD EPYC).", "The DFT code, double-range-separated hybrid single point with band energies (52 atoms, 4 k-points, bands at 2 k-points): 97 min on 32 vCPUs (Intel Xeon).", "Together these used 55 vCPU-hours."]}}